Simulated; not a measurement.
{"formula": "Cu3O2(AsO4)", "space_group": "Cmc2_1", "property": "refractive index and optical absorption", "method": {"name": "r²SCAN by independent particles, moved to HSE06's gap, without excitons, local fields, phonons or spin–orbit coupling", "program": "dft", "known_error": "We have no test on magnets, and in our tests on 54 other crystals with direct gaps over 1.2 eV, it missed the refractive index measured below the gap by 3% on average."}, "notes": ["The onsets share the error of HSE06's gap. In our tests on nine magnetic oxides of copper, HSE06's gap was always wider than the measured one, by 1.4 eV on average.", "Coordinates of k are in the reciprocal axes of the conventional cell.", "The remaining notes are on the crystal's structure and ground state.", "r²SCAN can choose the wrong magnetic order, or give one to a crystal that really has none."], "caution": "Some of these results are doubtful; see the notes after them.", "values": {"refractive_index_at_long_wavelengths": 2.25, "electronic_permittivity": 5.08, "refractive_index_at_589_nm": 2.5, "refractive_index_at_589_nm_by_polarisation": {"along a": 2.67, "along b": 2.2, "along c": 2.6}, "birefringence_at_long_wavelengths": 0.385, "birefringence_at_589_nm": 0.471, "abbe_number": null, "onset_of_direct_absorption_at_1_per_μm_eV": 2.73, "onset_above_band_gap_eV": 0.21, "onset_of_direct_absorption_at_10_per_μm_eV": 2.8, "direct_absorption_at_589_nm_per_μm": 0, "efficiency_of_an_ideal_solar_cell_0.5_μm_thick_by_direct_absorption_percent": 7.5}, "structure": {"cell": {"a": 8.083, "b": 11.538, "c": 5.214}, "sites": [["Cu", "4a", 0, 0.0077, 0], ["Cu", "8b", 0.1875, 0.3745, 0.1351], ["As", "4a", 0, 0.3009, 0.5831], ["O", "4a", 0, 0.3249, 0.9054], ["O", "4a", 0, 0.421, 0.3827], ["O", "8b", 0.1552, 0.0153, 0.7479], ["O", "8b", 0.17, 0.2328, 0.4738]], "relaxed_in": "r²SCAN", "starting_structure": "a calculated one from the Alexandria database"}, "ground_state": {"method": "r²SCAN", "program": "dft", "energy_above_hull_meV_per_atom": 70, "magnetic_order": "antiferromagnetic", "kind_of_order_is_decided_in_this_method": false}, "notes_on_the_results": {"notes": ["Every transition is moved up by 1.65 eV, which makes the least direct gap 2.73 eV, as in HSE06. The band gap in HSE06 is 2.52 eV, and without phonons nothing is absorbed between the two.", "The transition across r²SCAN's least direct gap, at a point near k = (0.31, 0.54, 0.37), is weak: its Kane energy 2|p|²/m is 0.01 eV, as a mean over polarisations (0.01 along a, 0.02 along b and 0.01 along c). No transition at that point up to 3.0 eV higher has a mean Kane energy of 1 eV. But absorption is strong just above that gap, so the transition across the least direct gap doesn't describe the edge.", "Up to 10 eV, the mean ε₂, smoothed by 0.1 eV, has peaks of 8.1 at 3.6 eV and 2.4 at 6.1 eV.", "The mean index rises by 0.3360 from 656 to 486 nm, for an Abbe number of 4.5, which doesn't count, since the crystal absorbs at or near those wavelengths.", "Sunlight (AM1.5G) offers 6.0 mA/cm² above the band gap of 2.52 eV, of which a film 500 nm thick on a mirror, with no reflection at its front, absorbs 3.7 by direct transitions. With only the radiative loss of a perfect absorber with that gap, a film's efficiency would be 7.5%. That is as uncertain as the absorption near the edge.", "The shift exceeds the gap that it corrects, so the strength of the absorption near the edge is uncertain. Where that absorption is strong, the index is uncertain too, even at long wavelengths. In a magnet one shift for all transitions is crude, and those within an ion's own shell, which colour many such crystals, are missing. Local fields, which are strong in a molecule or a molecular ion, would lower the index most along its bonds, and can halve the birefringence.", "The remaining notes are on the crystal's structure and ground state.", "The magnetic order is undecided, since the lowest states are too close to rank with confidence.", "The gap depends on the order: in r²SCAN and on the same k-points, another state, with a net moment of 2.0 μB per formula unit, has a gap that is 0.05 eV narrower.", "Without a U, the gap in r²SCAN of a compound with moments on an open d shell can be several times too narrow."]}, "run_times": {"this_property": ["HSE06 single point with band energies (20 atoms, 36 k-points, bands at 8 k-points, spin-polarised): 1.7 min on 16 vCPUs (AMD EPYC).", "r²SCAN single point with independent-particle optics (20 atoms, 192 k-points, 96-point k-mesh for the optics, 163 bands, k·p interpolation between the k-points, spin-polarised): 1.7 min on 16 vCPUs (AMD EPYC).", "r²SCAN single point with independent-particle optics (20 atoms, 192 k-points, 1 k-point for the optics, 26 empty bands, spin-polarised): 2.1 min on 16 vCPUs (AMD EPYC).", "Together these used 89 vCPU-minutes."]}}